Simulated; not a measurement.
{"title": "On CoCl₂(10-14), one Co atom takes 1 OCH₃ in exchange for the surface's halide", "sort": "ligand exchange", "process": "A model of a step in thermal atomic layer etching. Materials and reagents are varied systematically, so this pair needn't be a known or workable etch.", "surface": "CoCl₂(10-14). The reacting atom is one of the top Co atoms, chosen for its low coordination. It starts with 5 Cl as neighbours, of which no Cl is terminal.", "notation": "Each energy is that of its equation's right side less the left, so it's negative where energy is released. What isn't in square brackets is a gas.", "series": [{"series": "On chlorides, heavier halides and chlorinated surfaces, a metal atom takes 1 OCH₃ in exchange for the surface's halide", "what_changes": "the surface", "here": "CoCl₂(10-14)"}, {"series": "On the (10-14) face of a dichloride of the CdCl₂ type, a metal atom takes 1 OCH₃ in exchange for the surface's halide", "what_changes": "the compound", "here": "CoCl₂"}, {"series": "On CoCl₂(10-14), one Co atom takes 1 of an anionic ligand in exchange for the surface's halide", "what_changes": "the ligand", "here": "OCH₃"}, {"series": "On CoCl₂(10-14), one Co atom takes one OCH₃ after another", "what_changes": "their number", "here": 1}], "method": {"slab": "The slab was cut from the crystal, at r²SCAN+rVV10's lattice, as a stoichiometric and nonpolar one whose ending the learned potential PET-MAD chose. Both its sides were relaxed in r²SCAN+rVV10 before its lowest atoms were held. Its ions start in high spin, all parallel. The searches for lower electronic states keep that order, and no Hubbard U is used. For this record DFT relaxed all but the 18 held atoms of the slab's 72 (Co₂₄Cl₄₈), in a periodic cell of 12.70 by 12.70 Å at 67° (1.49 nm²) that is 27.5 Å high.", "dft": "Plane-wave PAW DFT in our DFT code, with a cutoff of 570 eV (around which the plane waves fade out), the Γ point alone, Gaussian smearing of 0.02 eV and a dipole correction. Each gas is one molecule in a box, at the same cutoff. Structures were converged on r²SCAN+rVV10's own forces, to 0.03 eV/Å unless a doubt says otherwise, by our optimiser, in which a learned potential only chooses the next point. Each energy is then a single point with a search for lower electronic states, magnetic ones included. The values in HSE06-D3(BJ), rev-vdW-DF2, RPBE and ωB97M-V are such single points on r²SCAN+rVV10's structures, and not those methods' own minima or saddles. RPBE has no dispersion term, so can put a state that dispersion binds, as it does a large adsorbed molecule, far too high.", "search": "Each changed surface was searched with the potential PET-MAD-S 1.6, learned from r²SCAN without spin, with D3(BJ) added, in 144 to 480 relaxations from random starts, short hot dynamics, ligands placed anew and hops of anions. That potential was shown Mg in place of Co, and Zn for the reacting atom. The lowest forms were then annealed and ranked again by a second learned potential, for further starts. Only forms in which every ligand is whole and bonded to the reacting atom, and no other metal atom has moved by over 1.6 Å, were counted. Those counts include a deeper search, from new starts and with more moves of anions, for the surface without its Co atom and 2 Cl. The vacancy was also searched without the limit on moves, which gained 0.1 eV at most. Molecules' shapes and spins were searched with the learned potential OrbMol-v2. DFT relaxed the lowest one or few of each, and its own lowest is given. A lower form may exist.", "crystal": "The bulk crystal is CoCl₂ in the space group R-3m, relaxed in r²SCAN+rVV10, with a 7×7×7 mesh of k-points. It starts as a ferromagnet, and its largest moment in μB ends at 2.7 in HSE06-D3(BJ), 2.5 in RPBE, 2.5 in rev-vdW-DF2, 2.6 in r²SCAN+rVV10 and 2.7 in ωB97M-V."}, "known_errors": ["This sort missed our check against the temperatures at which chlorosilanes and TiCl₄ begin to etch fluoride powders, which tests only an order. Over 17 cases, the energy of an atom's whole removal from one flat face in r²SCAN+rVV10 put 28 of 38 like pairs (74%) in the measured order, where the mark was 75% and chance gives 50%. Those cases rest on seven slabs, and no other ligand or sort of surface was tested.", "A search with twice the effort and another seed led DFT to a form of one of the changed surfaces over 0.1 eV lower in 11 of 46 repeated cases (by up to 1.33 eV). Those repeats were made without any deeper search. On halides, slabs with 1.5 to 2.1 times the atoms changed 12 cases' energies by 0.076 eV on average (2.1% of their mean size), and by at most 0.22. VASP, on the same structures and where it found the same total moments, changed 26 cases' energies by 0.035 eV on average (1.3% of their mean size), and by at most 0.18. A finer k-mesh changed 24 cases' energies by 0.007 eV on average (0.2% of their mean size), and by at most 0.08.", "With two or more ligands on the atom, one search alone can miss a far lower form. ", "Molecules and crystals passed our check of the changes between like cases, against measured or tabulated enthalpies, which include the vibrations that these energies lack. r²SCAN+rVV10's mean errors, with their shares of the enthalpies' mean size, were 0.17 eV (5%) for 19 sublimations of halides, 0.10 eV (9%) for 13 gaseous dimers and adducts, 0.31 eV (33%) for 9 gas reactions that each exchange two to four F for Cl (half of it from InF₃ alone) and 0.33 eV (35%) for 4 reactions that form gaseous acetylacetonates. In the first two groups its values mostly lie above the enthalpies. On r²SCAN+rVV10's structures the four shares were 4, 8, 50 and 52% in HSE06-D3(BJ); 11, 10, 39 and 46% in rev-vdW-DF2; 43, 42, 41 and 53% in RPBE; 4, 5, 35 and 24% in ωB97M-V.", "Energies are electronic ones, extrapolated to no smearing, with no zero-point, thermal or entropy terms and no spin–orbit coupling. They hold for this slab and coverage, and the slab's size wasn't varied for this case.", "These are differences between minima. No barrier was calculated, nor any decomposition of the ligands, and each gas is the one written molecule, though some would condense or form larger ones."], "values": [{"quantity": "energy to take up the last ligand from its acid", "definition": "[the starting surface] + CH₃OH → [the surface with 1 OCH₃ on its Co atom and 1 Cl fewer] + HCl", "eV": {"r²SCAN+rVV10": 0.41, "HSE06-D3(BJ)": 0.54, "rev-vdW-DF2": 0.45, "RPBE": 0.66, "ωB97M-V": 0.38}, "agreement": "The 4 methods with dispersion agree on the sign, and span 0.16 eV, or 39% of r²SCAN+rVV10's value. RPBE, without dispersion, has the same sign as r²SCAN+rVV10."}, {"quantity": "energy for the atom to leave with its ligands", "definition": "[the surface with 1 OCH₃ on its Co atom and 1 Cl fewer] → [the surface without its Co atom and 2 Cl] + CoCl(OCH₃)", "eV": {"r²SCAN+rVV10": 3.06, "HSE06-D3(BJ)": 3.25, "rev-vdW-DF2": 2.18, "RPBE": 0.82, "ωB97M-V": 3.48}, "agreement": "The 4 methods with dispersion agree on the sign, and span 1.30 eV, or 42% of r²SCAN+rVV10's value. RPBE, without dispersion, has the same sign as r²SCAN+rVV10."}, {"quantity": "energy for the atom to leave as its plain halide", "definition": "[the starting surface] → [the surface without its Co atom and 2 Cl] + CoCl₂", "eV": {"r²SCAN+rVV10": 2.85, "HSE06-D3(BJ)": 3.03, "rev-vdW-DF2": 2.12, "RPBE": 0.88, "ωB97M-V": 3.11}, "agreement": "The 4 methods with dispersion agree on the sign, and span 0.99 eV, or 35% of r²SCAN+rVV10's value. RPBE, without dispersion, has the same sign as r²SCAN+rVV10."}, {"quantity": "energy of the whole removal from this site", "definition": "[the starting surface] + CH₃OH → [the surface without its Co atom and 2 Cl] + CoCl(OCH₃) + HCl", "eV": {"r²SCAN+rVV10": 3.47, "HSE06-D3(BJ)": 3.79, "rev-vdW-DF2": 2.63, "RPBE": 1.48, "ωB97M-V": 3.86}, "agreement": "The 4 methods with dispersion agree on the sign, and span 1.23 eV, or 35% of r²SCAN+rVV10's value. RPBE, without dispersion, has the same sign as r²SCAN+rVV10."}, {"quantity": "energy of the whole removal from the bulk crystal", "definition": "[one Co atom's share of the bulk crystal] + CH₃OH → CoCl(OCH₃) + HCl", "eV": {"r²SCAN+rVV10": 2.93, "HSE06-D3(BJ)": 3.11, "rev-vdW-DF2": 2.39, "RPBE": 1.37, "ωB97M-V": 3.13}, "agreement": "The 4 methods with dispersion agree on the sign, and span 0.74 eV, or 25% of r²SCAN+rVV10's value. RPBE, without dispersion, has the same sign as r²SCAN+rVV10."}], "notes": ["HSE06-D3(BJ)'s values are less sure, since the program warned of the starting surface, the surface with 1 OCH₃ on its Co atom and 1 Cl fewer and the surface without its Co atom and 2 Cl (dispersion reference change).", "D3's coefficients for Co switch near these structures, by a step of about 0.05 eV for each such atom, so HSE06-D3(BJ)'s values, and any that build on them, are less sure.", "ωB97M-V's values are less sure, since the program warned of the surface with 1 OCH₃ on its Co atom and 1 Cl fewer (unconfirmed state)."], "states": {"about": "All of these are r²SCAN+rVV10's, unless a key names another method. An atom's number is its place in the cell, and a bonded neighbour is any atom within about 1.3 times the sum of the covalent radii. Atoms' moments are Hirshfeld's. A slab's gap and edges are those of the whole thin slab at its k-points, surface states and underside included, so they aren't the material's own. Where a molecule has no bound empty level, its LUMO is a state of its box. The dipole is the whole cell's, and is positive where its positive end is on top. Numbers differ from state to state. Positions are those of the reacting atom, its ligands and their bonded neighbours, or of the atoms around a vacancy, with the vacuum along +z.", "each": [{"state": "the starting surface", "formula": "Co₂₄Cl₄₈", "bonded_neighbours_Å": {"Co15": "Cl63 2.32, Cl62 2.32, Cl44 2.35, Cl60 2.49, Cl45 2.49"}, "bonds_that_tie_it_to_the_surface_Å": {"Co15": [2.32, 2.32, 2.35, 2.49, 2.49]}, "bader_charges_e": {"Co15": 1.21}, "moments_muB": {"cell": 72.0, "Co15": 2.64, "sizes on the other Co": "2.62 to 2.64"}, "gap_eV": {"r²SCAN+rVV10": 1.56, "HSE06-D3(BJ)": 3.9}, "band_edges_from_the_vacuum_eV": {"r²SCAN+rVV10": {"highest_filled": -6.66, "lowest_empty": -5.1}, "HSE06-D3(BJ)": {"highest_filled": -7.62, "lowest_empty": -3.72}}, "dipole_e_Å": 0.01, "positions_Å": "Co15 14.56 9.95 13.64; Cl44 14.70 9.74 11.30; Cl45 14.06 7.51 13.74; Cl60 17.00 9.46 13.74; Cl62 15.25 12.11 14.14; Cl63 12.31 10.15 14.15"}, {"state": "the surface with 1 OCH₃ on its Co atom and 1 Cl fewer", "formula": "Co₂₄CH₃OCl₄₇", "other_starts_relaxed_by_dft_lie_higher_by_eV": [0.0, 0.0, 0.06], "bonded_neighbours_Å": {"Co15": "O72 2.15, Cl61 2.31, Cl44 2.35, Cl62 2.36, Cl45 2.48"}, "bonds_that_tie_it_to_the_surface_Å": {"Co15": [2.31, 2.35, 2.36, 2.48]}, "ligands'_bonds_to_metal_atoms_Å": ["OCH₃: O72–Co10 2.15, O72–Co15 2.15, O72–Co24 2.05"], "rise_from_its_starting_place_Å": -0.07, "bader_charges_e": {"Co15": 1.24, "O72": -1.19, "sum over the ligands": -0.64}, "moments_muB": {"cell": 72.0, "Co15": 2.65, "O72": 0.16, "sizes on the other Co": "2.62 to 2.65"}, "gap_eV": {"r²SCAN+rVV10": 1.49, "HSE06-D3(BJ)": 3.86}, "band_edges_from_the_vacuum_eV": {"r²SCAN+rVV10": {"highest_filled": -6.47, "lowest_empty": -4.98}, "HSE06-D3(BJ)": {"highest_filled": -7.47, "lowest_empty": -3.61}}, "dipole_e_Å": 0.11, "positions_Å": "Co10 17.45 11.82 13.56; Co15 14.65 9.96 13.56; Co24 17.07 9.36 11.35; Cl44 14.65 9.76 11.22; Cl45 14.16 7.53 13.73; Cl61 15.28 12.05 14.30; Cl62 12.37 10.13 14.13; O72 16.78 9.79 13.32; C73 17.37 8.90 14.29; H74 18.45 8.87 14.17; H75 16.97 7.89 14.17; H76 17.13 9.26 15.30"}, {"state": "CH₃OH", "formula": "CH₄O", "bonded_neighbours_Å": {"H1": "O2 0.96"}, "bader_charges_e": {"H1": 0.56, "O2": -1.11}}, {"state": "HCl", "formula": "HCl", "bonded_neighbours_Å": {"H1": "Cl2 1.28"}, "bader_charges_e": {"H1": 0.29, "Cl2": -0.29}}, {"state": "the surface without its Co atom and 2 Cl", "formula": "Co₂₃Cl₄₆", "other_starts_relaxed_by_dft_lie_higher_by_eV": [0.93], "bonded_neighbours_Å": {"Cl43": "Co7 2.34, Co23 2.34", "Cl59": "Co10 2.22, Co23 2.44", "Cl60": "Co16 2.22, Co7 2.44", "Co23": "Cl43 2.34, Cl53 2.43, Cl59 2.44, Cl56 2.50, Cl50 2.50, Cl48 2.52", "Co7": "Cl43 2.34, Cl53 2.43, Cl60 2.44, Cl45 2.50, Cl32 2.51, Cl30 2.52", "Co10": "Cl59 2.22, Cl58 2.27, Cl57 2.29, Cl56 2.29", "Co16": "Cl60 2.22, Cl61 2.27, Cl47 2.29, Cl45 2.29"}, "moments_muB": {"cell": 69.0, "sizes on the other Co": "2.60 to 2.64"}, "gap_eV": {"r²SCAN+rVV10": 1.39, "HSE06-D3(BJ)": 3.7}, "dipole_e_Å": 0.09, "positions_Å": "Co7 14.15 7.48 11.44; Co10 18.08 11.65 13.58; Co16 11.62 7.37 13.58; Co23 16.99 9.37 11.44; Cl43 14.69 9.75 11.33; Cl59 17.01 9.72 13.85; Cl60 13.81 7.60 13.85"}, {"state": "CoCl(OCH₃)", "formula": "CoCH₃OCl", "other_starts_relaxed_by_dft_lie_higher_by_eV": [0.0], "bonded_neighbours_Å": {"Co1": "O3 1.70, Cl2 2.06"}, "bader_charges_e": {"Co1": 1.08, "Cl2": -0.58, "O3": -1.15}, "moments_muB": {"molecule": 3.0, "Co1": 2.49, "O3": 0.29, "Cl2": 0.16}, "homo_lumo_gap_eV": {"r²SCAN+rVV10": 1.81, "HSE06-D3(BJ)": 4.31}, "positions_Å": "Co1 8.36 7.34 9.70; Cl2 9.17 6.64 11.47; O3 7.72 7.94 8.25; C4 7.29 8.58 7.09; H5 8.14 8.83 6.45; H6 6.62 7.92 6.53; H7 6.75 9.50 7.34"}, {"state": "CoCl₂", "formula": "CoCl₂", "bonded_neighbours_Å": {"Co1": "Cl2 2.06, Cl3 2.06"}, "bader_charges_e": {"Co1": 1.06, "Cl3": -0.53}, "moments_muB": {"molecule": 3.0, "Co1": 2.58, "Cl2": 0.21, "Cl3": 0.21}}]}, "run_times": ["r²SCAN+rVV10 relaxation in our DFT code, with the learned potential PET-MAD choosing the steps, 9 runs (69 to 76 atoms): 333 to 3,869 s each on 16 vCPUs (AMD EPYC, Intel Xeon).", "r²SCAN+rVV10 single point in our DFT code, with a search for lower electronic states, 9 runs (69 to 76 atoms): 234 to 1,595 s each on 16 vCPUs (AMD EPYC, Intel Xeon, Intel Xeon 6975P-C).", "search for low forms with the learned potential PET-MAD and D3(BJ), 5 runs (69 to 76 atoms): 802 to 1,533 s each on 16 vCPUs (AMD EPYC).", "search for low forms with the learned potential PET-MAD and D3(BJ) (72 atoms): 906 s on 32 vCPUs (Intel Xeon).", "rev-vdW-DF2 single point in our DFT code, with a search for lower electronic states, 4 runs (69 to 76 atoms): 100 to 291 s each on 16 vCPUs (AMD EPYC, AMD EPYC 9755).", "RPBE single point in our DFT code, with a search for lower electronic states, 4 runs (69 to 76 atoms): 73 to 152 s each on 16 vCPUs (AMD EPYC).", "HSE06-D3(BJ) single point in our DFT code, with a search for lower electronic states, 3 runs (69 to 76 atoms): 38 to 121 s each on one H100.", "ωB97M-V single point in our DFT code, with a search for lower electronic states, 3 runs (69 to 72 atoms): 124 to 126 s each on one H200.", "anneals by molecular dynamics, and relaxations with a learned potential, and not DFT, 3 runs (69 to 76 atoms): 66 to 108 s each on one shared H100.", "ωB97M-V single point in our DFT code, with a search for lower electronic states (76 atoms): 367 s on one H100.", "search for a molecule's low forms with the learned potential OrbMol-v2, 4 runs (2 to 7 atoms): 9 to 25 s each on 8 vCPUs (AMD EPYC, Intel Xeon).", "r²SCAN+rVV10 relaxation of a molecule in our DFT code, with the learned potential OrbMol-v2 choosing the steps, 5 runs (2 to 7 atoms): 13 to 1,614 s each on 16 vCPUs (AMD EPYC, Intel Xeon).", "r²SCAN+rVV10 single point of a molecule in our DFT code, with a search for lower electronic states, 5 runs (2 to 7 atoms): 37 to 809 s each on 8 vCPUs (AMD EPYC, AMD EPYC 9755, Intel Xeon).", "rev-vdW-DF2 single point of a molecule in our DFT code, with a search for lower electronic states, 4 runs (2 to 7 atoms): 20 to 82 s each on 8 vCPUs (AMD EPYC, AMD EPYC 9755).", "RPBE single point of a molecule in our DFT code, with a search for lower electronic states, 4 runs (2 to 7 atoms): 9 to 393 s each on 8 vCPUs (AMD EPYC, Intel Xeon).", "HSE06-D3(BJ) single point of a molecule in our DFT code, with a search for lower electronic states, 2 runs (2 to 6 atoms): 17 to 24 s each on 8 vCPUs (AMD EPYC).", "ωB97M-V single point of a molecule in our DFT code, with a search for lower electronic states, 2 runs (2 to 6 atoms): 60 to 80 s each on 8 vCPUs (AMD EPYC).", "HSE06-D3(BJ) single point of a molecule in our DFT code, with a search for lower electronic states (7 atoms): 19 s on one H100.", "ωB97M-V single point of a molecule in our DFT code, with a search for lower electronic states (7 atoms): 88 s on one H100.", "HSE06-D3(BJ) single point of a molecule in our DFT code, with a search for lower electronic states (3 atoms): 17 s on one H200.", "ωB97M-V single point of a molecule in our DFT code, with a search for lower electronic states (3 atoms): 27 s on one H200.", "HSE06-D3(BJ) single point in our DFT code, with a search for lower electronic states (69 atoms): 52 s on one H200.", "r²SCAN+rVV10 single point of the bulk crystal in our DFT code, with a search for lower electronic states (3 atoms): 8 s on 16 vCPUs (AMD EPYC).", "rev-vdW-DF2 single point of the bulk crystal in our DFT code, with a search for lower electronic states (3 atoms): 6 s on 16 vCPUs (AMD EPYC).", "RPBE single point of the bulk crystal in our DFT code, with a search for lower electronic states (3 atoms): 6 s on 16 vCPUs (AMD EPYC).", "HSE06-D3(BJ) single point of the bulk crystal in our DFT code, with a search for lower electronic states (3 atoms): 100 s on 16 vCPUs (AMD EPYC).", "ωB97M-V single point of the bulk crystal in our DFT code, with a search for lower electronic states (3 atoms): 30 s on one H200."]}